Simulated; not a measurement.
{"material": "amorphous Ga₀.₈Ho₀.₂O₁.₅ on GaN", "family": "amorphous insulators on GaN and silicon carbide", "design": {"channel": "GaN", "host": "Ga", "guest": "Ho", "share": 0.2, "nitrogen": 0}, "what": "one periodic stack of amorphous Ga₀.₈Ho₀.₂O₁.₅ and GaN(0001), with two interfaces", "formula": "Ga160Ho10H18N120O84", "method": "Quenched from the melt with the learned potential PET-MAD, and partly relaxed in r²SCAN (our DFT code) with the channel's inner planes held. The barriers use this stack's line-up, HSE06 edges for the channel, and dielectric-dependent PBE0 edges for the vibrating glass. The channel is two mirrored halves, whose backs are capped with hydrogen and face each other across a gap.", "check_against_measurements": {"summary": "Barriers for holes were compared with 18 photoemission values from three groups, mostly of simple oxides on GaN. A change of insulator within one group's values was 0.63 eV off, against 1.03 eV for predicting no change, but among the metal oxides alone it was hardly better than predicting no change. Barriers for electrons failed the same check (1.6 eV off, no better than no change), and oxynitrides, the interface's own dipole and the other properties are unchecked.", "properties": {"barrier for holes": {"bar": "missed, with an error in a change of 0.63 eV, where 0.5 was allowed and predicting no change gives 1.03", "least_change_taken_as_resolved": "0.65 eV"}}, "failed": {"barrier for electrons": "an error in a change of 1.63 eV, against a bar of 0.50 and 1.60 for predicting no change"}}, "known_limit": "Against 12 measured cases on GaN and SiC, ten of this method's conduction edges were within about 0.8 eV, as often high as low. MgO's was about 3 eV too low, and that of an oxide of Al and Ti 1.5 eV too high. So a change in the barrier for electrons between insulators was no better than predicting none. Where our DFT code holds a lanthanide's 4f shell in the core, it uses pslibrary's PAW files with an added f projector. That projector was set by agreement with VASP, so a repeat in VASP isn't wholly independent.", "caveats": ["The learned potential treated Ho as Y. DFT has Ho with its 4f shell in the core, so the edges leave out any 4f levels.", "By our own rule, a cell is partly crystallised if its cations' strongest Bragg peak is over half a perfect crystal's. Glassy ones have 0.15 to 0.4 of it, and some lie between.", "The hybrid's gaps of these glasses can miss those of real films by about 2 eV either way. Silica's is 9.9 eV against a measured 8.9 (Afanas'ev and Stesmans, 2000), and MgO's barriers on GaN are 2.3 eV for holes and 0.1 for electrons, against a measured 1.2 and 2.8 (Supardan and colleagues, 2019)."], "against_photoemission": "This very pair wasn't compared. In the check's Ga₂O₃ on GaN, the insulator's conduction edge over the channel's valence edge is 0.38 eV below one group's measured value, and the barrier for holes is within 0.1 eV of one group's measured value. This design may miss by another amount.", "quench_ps": 13.8, "partly_crystallised": false, "strongest_bragg_peak_of_the_cations": 0.294, "barriers_ev": {"electrons": 0.498, "holes": 1.422}, "r2scan_gap_at_one_k_point_ev": 2.28, "largest_force_left_ev_angstrom": 0.045, "structure_from_learned_potential": {"lattice_angstrom": [[9.567, 5.524, 0.0], [-9.567, 5.524, 0.0], [0.0, 0.0, 46.526]], "sites_fractional": [["Ga", 0.9971, 0.4953, 0.601], ["Ga", 0.1644, 0.827, 0.6036], ["Ga", 0.0007, 0.9952, 0.6068], ["Ga", 0.1698, 0.3334, 0.6027], ["Ga", 0.3322, 0.6665, 0.6023], ["Ga", 0.3317, 0.1638, 0.6013], ["Ga", 0.4986, 0.4972, 0.6014], ["Ga", 0.6689, 0.8314, 0.6051], ["Ga", 0.4982, 0.9981, 0.6035], ["Ga", 0.6637, 0.3302, 0.6012], ["Ga", 0.8347, 0.6649, 0.6054], ["Ga", 0.8315, 0.1621, 0.6003], ["N", 0.1644, 0.6622, 0.5889], ["N", 0.3306, 0.9949, 0.5893], ["N", 0.1629, 0.1636, 0.5901], ["N", 0.333, 0.5003, 0.5887], ["N", 0.5018, 0.8308, 0.5898], ["N", 0.4982, 0.3308, 0.5879], ["N", 0.6683, 0.6654, 0.5907], ["N", 0.8356, 0.9954, 0.5898], ["N", 0.6655, 0.1651, 0.5885], ["N", 0.8316, 0.499, 0.5891], ["N", 0.9991, 0.8298, 0.5902], ["N", 0.001, 0.33, 0.5889], ["Ga", 0.1667, 0.6667, 0.547], ["Ga", 0.3331, 0.9989, 0.5474], ["Ga", 0.1651, 0.1655, 0.5477], ["Ga", 0.3331, 0.5001, 0.547], ["Ga", 0.501, 0.8332, 0.5478], ["Ga", 0.4997, 0.3329, 0.5465], ["Ga", 0.6678, 0.6673, 0.548], ["Ga", 0.8341, 0.9984, 0.5478], ["Ga", 0.6661, 0.1663, 0.5468], ["Ga", 0.833, 0.5007, 0.5472], ["Ga", 0.9998, 0.8331, 0.5482], ["Ga", 0.0005, 0.3329, 0.5469], ["N", 0.0, 0.5, 0.5335], ["N", 0.1667, 0.8333, 0.5335], ["N", 0.0, 0.0, 0.5335], ["N", 0.1667, 0.3333, 0.5335], ["N", 0.3333, 0.6667, 0.5335], ["N", 0.3333, 0.1667, 0.5335], ["N", 0.5, 0.5, 0.5335], ["N", 0.6667, 0.8333, 0.5335], ["N", 0.5, 0.0, 0.5335], ["N", 0.6667, 0.3333, 0.5335], ["N", 0.8333, 0.6667, 0.5335], ["N", 0.8333, 0.1667, 0.5335], ["Ga", 0.0, 0.5, 0.4914], ["Ga", 0.1667, 0.8333, 0.4914], ["Ga", 0.0, 0.0, 0.4914], ["Ga", 0.1667, 0.3333, 0.4914], ["Ga", 0.3333, 0.6667, 0.4914], ["Ga", 0.3333, 0.1667, 0.4914], ["Ga", 0.5, 0.5, 0.4914], ["Ga", 0.6667, 0.8333, 0.4914], ["Ga", 0.5, 0.0, 0.4914], ["Ga", 0.6667, 0.3333, 0.4914], ["Ga", 0.8333, 0.6667, 0.4914], ["Ga", 0.8333, 0.1667, 0.4914], ["N", 0.1667, 0.6667, 0.4777], ["N", 0.3333, 1.0, 0.4777], ["N", 0.1667, 0.1667, 0.4777], ["N", 0.3333, 0.5, 0.4777], ["N", 0.5, 0.8333, 0.4777], ["N", 0.5, 0.3333, 0.4777], ["N", 0.6667, 0.6667, 0.4777], ["N", 0.8333, 1.0, 0.4777], ["N", 0.6667, 0.1667, 0.4777], ["N", 0.8333, 0.5, 0.4777], ["N", 0.0, 0.8333, 0.4777], ["N", 1.0, 0.3333, 0.4777], ["Ga", 0.1667, 0.6667, 0.4356], ["Ga", 0.3333, 1.0, 0.4356], ["Ga", 0.1667, 0.1667, 0.4356], ["Ga", 0.3333, 0.5, 0.4356], ["Ga", 0.5, 0.8333, 0.4356], ["Ga", 0.5, 0.3333, 0.4356], ["Ga", 0.6667, 0.6667, 0.4356], ["Ga", 0.8333, 1.0, 0.4356], ["Ga", 0.6667, 0.1667, 0.4356], ["Ga", 0.8333, 0.5, 0.4356], ["Ga", 0.0, 0.8333, 0.4356], ["Ga", 1.0, 0.3333, 0.4356], ["N", 0.0, 0.5, 0.4218], ["N", 0.1667, 0.8333, 0.4218], ["N", 0.0, 0.0, 0.4218], ["N", 0.1667, 0.3333, 0.4218], ["N", 0.3333, 0.6667, 0.4218], ["N", 0.3333, 0.1667, 0.4218], ["N", 0.5, 0.5, 0.4218], ["N", 0.6667, 0.8333, 0.4218], ["N", 0.5, 0.0, 0.4218], ["N", 0.6667, 0.3333, 0.4218], ["N", 0.8333, 0.6667, 0.4218], ["N", 0.8333, 0.1667, 0.4218], ["Ga", 0.0, 0.5, 0.3798], ["Ga", 0.1667, 0.8333, 0.3798], ["Ga", 0.0, 0.0, 0.3798], ["Ga", 0.1667, 0.3333, 0.3798], ["Ga", 0.3333, 0.6667, 0.3798], ["Ga", 0.3333, 0.1667, 0.3798], ["Ga", 0.5, 0.5, 0.3798], ["Ga", 0.6667, 0.8333, 0.3798], ["Ga", 0.5, 0.0, 0.3798], ["Ga", 0.6667, 0.3333, 0.3798], ["Ga", 0.8333, 0.6667, 0.3798], ["Ga", 0.8333, 0.1667, 0.3798], ["N", 0.1667, 0.6667, 0.366], ["N", 0.3333, 1.0, 0.366], ["N", 0.1667, 0.1667, 0.366], ["N", 0.3333, 0.5, 0.366], ["N", 0.5, 0.8333, 0.366], ["N", 0.5, 0.3333, 0.366], ["N", 0.6667, 0.6667, 0.366], ["N", 0.8333, 1.0, 0.366], ["N", 0.6667, 0.1667, 0.366], ["N", 0.8333, 0.5, 0.366], ["N", 0.0, 0.8333, 0.366], ["N", 1.0, 0.3333, 0.366], ["H", 0.3333, 1.0, 0.3441], ["H", 0.1667, 0.1667, 0.3441], ["H", 0.3333, 0.5, 0.3441], ["H", 0.5, 0.8333, 0.3441], ["H", 0.6667, 0.6667, 0.3441], ["H", 0.6667, 0.1667, 0.3441], ["H", 0.8333, 0.5, 0.3441], ["H", 0.0, 0.8333, 0.3441], ["H", 1.0, 0.3333, 0.3441], ["Ga", 0.0016, 0.5013, 0.9997], ["Ga", 0.1661, 0.8304, 0.9995], ["Ga", 0.9962, 0.9936, 0.9981], ["Ga", 0.1627, 0.3302, 0.0006], ["Ga", 0.3353, 0.6641, 0.003], ["Ga", 0.3319, 0.1647, 0.9976], ["Ga", 0.4996, 0.4964, 0.0014], ["Ga", 0.6671, 0.833, 0.0007], ["Ga", 0.4984, 0.0014, 0.0012], ["Ga", 0.6667, 0.3301, 0.9998], ["Ga", 0.8334, 0.6641, 0.9977], ["Ga", 0.8305, 0.1667, 0.0004], ["N", 0.168, 0.6659, 0.0142], ["N", 0.3302, 0.9996, 0.0134], ["N", 0.1637, 0.1625, 0.012], ["N", 0.3313, 0.4943, 0.0148], ["N", 0.5006, 0.8345, 0.0146], ["N", 0.4988, 0.3289, 0.0137], ["N", 0.6665, 0.6651, 0.0132], ["N", 0.8344, 0.0011, 0.0135], ["N", 0.6658, 0.1653, 0.0145], ["N", 0.8328, 0.4978, 0.013], ["N", 0.9991, 0.8305, 0.0133], ["N", 0.9977, 0.3323, 0.0138], ["Ga", 0.1664, 0.6668, 0.0559], ["Ga", 0.3326, 0.0001, 0.0554], ["Ga", 0.1664, 0.1655, 0.0548], ["Ga", 0.3331, 0.4988, 0.0564], ["Ga", 0.5007, 0.8341, 0.0562], ["Ga", 0.4996, 0.3319, 0.0555], ["Ga", 0.6674, 0.6666, 0.0554], ["Ga", 0.8342, 0.0005, 0.0555], ["Ga", 0.6668, 0.1668, 0.0561], ["Ga", 0.8332, 0.5, 0.0551], ["Ga", 0.9997, 0.833, 0.0551], ["Ga", 0.9997, 0.3334, 0.0557], ["N", 0.0, 0.5, 0.0696], ["N", 0.1667, 0.8333, 0.0696], ["N", 0.0, 0.0, 0.0696], ["N", 0.1667, 0.3333, 0.0696], ["N", 0.3333, 0.6667, 0.0696], ["N", 0.3333, 0.1667, 0.0696], ["N", 0.5, 0.5, 0.0696], ["N", 0.6667, 0.8333, 0.0696], ["N", 0.5, 0.0, 0.0696], ["N", 0.6667, 0.3333, 0.0696], ["N", 0.8333, 0.6667, 0.0696], ["N", 0.8333, 0.1667, 0.0696], ["Ga", 0.0, 0.5, 0.1116], ["Ga", 0.1667, 0.8333, 0.1116], ["Ga", 0.0, 0.0, 0.1116], ["Ga", 0.1667, 0.3333, 0.1116], ["Ga", 0.3333, 0.6667, 0.1116], ["Ga", 0.3333, 0.1667, 0.1116], ["Ga", 0.5, 0.5, 0.1116], ["Ga", 0.6667, 0.8333, 0.1116], ["Ga", 0.5, 0.0, 0.1116], ["Ga", 0.6667, 0.3333, 0.1116], ["Ga", 0.8333, 0.6667, 0.1116], ["Ga", 0.8333, 0.1667, 0.1116], ["N", 0.1667, 0.6667, 0.1254], ["N", 0.3333, 1.0, 0.1254], ["N", 0.1667, 0.1667, 0.1254], ["N", 0.3333, 0.5, 0.1254], ["N", 0.5, 0.8333, 0.1254], ["N", 0.5, 0.3333, 0.1254], ["N", 0.6667, 0.6667, 0.1254], ["N", 0.8333, 1.0, 0.1254], ["N", 0.6667, 0.1667, 0.1254], ["N", 0.8333, 0.5, 0.1254], ["N", 0.0, 0.8333, 0.1254], ["N", 1.0, 0.3333, 0.1254], ["Ga", 0.1667, 0.6667, 0.1675], ["Ga", 0.3333, 1.0, 0.1675], ["Ga", 0.1667, 0.1667, 0.1675], ["Ga", 0.3333, 0.5, 0.1675], ["Ga", 0.5, 0.8333, 0.1675], ["Ga", 0.5, 0.3333, 0.1675], ["Ga", 0.6667, 0.6667, 0.1675], ["Ga", 0.8333, 1.0, 0.1675], ["Ga", 0.6667, 0.1667, 0.1675], ["Ga", 0.8333, 0.5, 0.1675], ["Ga", 0.0, 0.8333, 0.1675], ["Ga", 1.0, 0.3333, 0.1675], ["N", 0.0, 0.5, 0.1812], ["N", 0.1667, 0.8333, 0.1812], ["N", 0.0, 0.0, 0.1812], ["N", 0.1667, 0.3333, 0.1812], ["N", 0.3333, 0.6667, 0.1812], ["N", 0.3333, 0.1667, 0.1812], ["N", 0.5, 0.5, 0.1812], ["N", 0.6667, 0.8333, 0.1812], ["N", 0.5, 0.0, 0.1812], ["N", 0.6667, 0.3333, 0.1812], ["N", 0.8333, 0.6667, 0.1812], ["N", 0.8333, 0.1667, 0.1812], ["Ga", 0.0, 0.5, 0.2233], ["Ga", 0.1667, 0.8333, 0.2233], ["Ga", 0.0, 0.0, 0.2233], ["Ga", 0.1667, 0.3333, 0.2233], ["Ga", 0.3333, 0.6667, 0.2233], ["Ga", 0.3333, 0.1667, 0.2233], ["Ga", 0.5, 0.5, 0.2233], ["Ga", 0.6667, 0.8333, 0.2233], ["Ga", 0.5, 0.0, 0.2233], ["Ga", 0.6667, 0.3333, 0.2233], ["Ga", 0.8333, 0.6667, 0.2233], ["Ga", 0.8333, 0.1667, 0.2233], ["N", 0.1667, 0.6667, 0.237], ["N", 0.3333, 1.0, 0.237], ["N", 0.1667, 0.1667, 0.237], ["N", 0.3333, 0.5, 0.237], ["N", 0.5, 0.8333, 0.237], ["N", 0.5, 0.3333, 0.237], ["N", 0.6667, 0.6667, 0.237], ["N", 0.8333, 1.0, 0.237], ["N", 0.6667, 0.1667, 0.237], ["N", 0.8333, 0.5, 0.237], ["N", 0.0, 0.8333, 0.237], ["N", 1.0, 0.3333, 0.237], ["H", 0.3333, 1.0, 0.259], ["H", 0.1667, 0.1667, 0.259], ["H", 0.3333, 0.5, 0.259], ["H", 0.5, 0.8333, 0.259], ["H", 0.6667, 0.6667, 0.259], ["H", 0.6667, 0.1667, 0.259], ["H", 0.8333, 0.5, 0.259], ["H", 0.0, 0.8333, 0.259], ["H", 1.0, 0.3333, 0.259], ["O", 0.2995, 0.1201, 0.7497], ["O", 0.8751, 0.0181, 0.7012], ["O", 0.5039, 0.1526, 0.9124], ["O", 0.1644, 0.8205, 0.9599], ["Ga", 0.9156, 0.4076, 0.8821], ["Ga", 0.0622, 0.5595, 0.8203], ["Ga", 0.136, 0.6596, 0.9357], ["O", 0.7994, 0.0843, 0.8002], ["Ho", 0.9734, 0.7898, 0.802], ["Ga", 0.4886, 0.3196, 0.6573], ["Ga", 0.4617, 0.0029, 0.7034], ["O", 0.7182, 0.6378, 0.7118], ["Ga", 0.1084, 0.9959, 0.7379], ["Ga", 0.0175, 0.0625, 0.8974], ["Ga", 0.7714, 0.5103, 0.7246], ["O", 0.1854, 0.2299, 0.8493], ["O", 0.3082, 0.9109, 0.8768], ["Ga", 0.6412, 0.9916, 0.8216], ["O", 0.0563, 0.7473, 0.9115], ["O", 0.4844, 0.3813, 0.693], ["Ga", 0.3328, 0.4922, 0.9472], ["O", 0.8367, 0.6518, 0.6458], ["O", 0.5162, 0.0004, 0.6419], ["Ga", 0.8248, 0.4874, 0.658], ["Ga", 0.3597, 0.7241, 0.8154], ["Ga", 0.6705, 0.0033, 0.6558], ["Ho", 0.4903, 0.8503, 0.8813], ["O", 0.6181, 0.4979, 0.8062], ["O", 0.3709, 0.6614, 0.9638], ["O", 0.6429, 0.302, 0.9604], ["Ho", 0.149, 0.7213, 0.7316], ["O", 0.5624, 0.0395, 0.8509], ["O", 0.1689, 0.0446, 0.8924], ["Ga", 0.2171, 0.7048, 0.6667], ["O", 0.3356, 0.7831, 0.9207], ["O", 0.0475, 0.8709, 0.706], ["Ho", 0.2102, 0.4688, 0.8696], ["O", 0.9597, 0.1599, 0.9189], ["O", 0.9905, 0.0608, 0.7516], ["O", 0.9632, 0.9645, 0.9587], ["Ga", 0.9903, 0.3173, 0.6555], ["Ga", 0.8123, 0.9938, 0.9384], ["O", 0.3397, 0.4914, 0.9085], ["O", 0.5386, 0.2049, 0.788], ["Ga", 0.4075, 0.0647, 0.8531], ["Ga", 0.846, 0.9646, 0.7788], ["O", 0.7496, 0.6794, 0.8448], ["Ga", 0.0006, 0.3315, 0.9399], ["O", 0.642, 0.8413, 0.8394], ["O", 0.6446, 0.9845, 0.9186], ["O", 0.8671, 0.877, 0.9094], ["O", 0.3391, 0.1707, 0.6406], ["O", 0.9779, 0.3151, 0.8593], ["Ga", 0.7497, 0.0419, 0.7224], ["O", 0.7863, 0.2135, 0.7379], ["O", 0.2002, 0.7317, 0.8056], ["O", 0.1347, 0.4439, 0.8104], ["O", 0.967, 0.464, 0.6409], ["O", 0.6266, 0.365, 0.7451], ["Ga", 0.3711, 0.2443, 0.7194], ["Ga", 0.6176, 0.3087, 0.8882], ["Ga", 0.4961, 0.8418, 0.9462], ["O", 0.6636, 0.8536, 0.9612], ["Ho", 0.3345, 0.0034, 0.7842], ["O", 0.6193, 0.9987, 0.6937], ["O", 0.1039, 0.5801, 0.6942], ["O", 0.0277, 0.5045, 0.9603], ["O", 0.4149, 0.132, 0.6938], ["O", 0.3391, 0.1669, 0.9573], ["O", 0.8343, 0.1605, 0.6404], ["O", 0.7761, 0.7793, 0.7884], ["O", 0.9033, 0.5609, 0.8095], ["Ga", 0.6364, 0.205, 0.7558], ["O", 0.4069, 0.589, 0.6943], ["O", 0.0149, 0.9708, 0.6457], ["Ga", 0.5031, 0.3257, 0.9439], ["O", 0.4887, 0.0075, 0.7441], ["O", 0.7663, 0.4233, 0.8633], ["O", 0.8081, 0.4242, 0.6943], ["O", 0.1154, 0.8626, 0.7636], ["O", 0.1822, 0.164, 0.7055], ["Ga", 0.9375, 0.7994, 0.937], ["Ho", 0.2904, 0.9876, 0.9248], ["Ga", 0.3435, 0.511, 0.6595], ["O", 0.3237, 0.696, 0.7515], ["Ga", 0.7705, 0.8256, 0.8694], ["O", 0.9687, 0.2819, 0.6929], ["O", 0.9395, 0.5408, 0.7414], ["O", 0.1699, 0.8109, 0.6431], ["Ga", 0.0402, 0.1951, 0.7182], ["O", 0.0388, 0.8321, 0.8476], ["O", 0.4298, 0.4302, 0.7449], ["Ga", 0.3722, 0.3176, 0.8366], ["O", 0.4992, 0.0011, 0.9613], ["O", 0.6037, 0.7277, 0.8916], ["O", 0.0653, 0.5863, 0.861], ["Ho", 0.8526, 0.8334, 0.6775], ["O", 0.5661, 0.4241, 0.9087], ["O", 0.0157, 0.0125, 0.8081], ["Ga", 0.509, 0.5366, 0.8905], ["O", 0.1684, 0.3595, 0.6433], ["Ga", 0.6559, 0.1587, 0.9362], ["Ga", 0.7513, 0.5153, 0.8328], ["Ho", 0.0014, 0.205, 0.8245], ["O", 0.6951, 0.8545, 0.6452], ["O", 0.4734, 0.4644, 0.9617], ["O", 0.0723, 0.4714, 0.9098], ["Ho", 0.2753, 0.4706, 0.7699], ["O", 0.1619, 0.3508, 0.9603], ["O", 0.343, 0.6841, 0.8533], ["O", 0.0921, 0.362, 0.7404], ["O", 0.3457, 0.3281, 0.7973], ["O", 0.8339, 0.6519, 0.959], ["Ga", 0.5236, 0.5446, 0.7123], ["O", 0.8278, 0.182, 0.9597], ["O", 0.7707, 0.2987, 0.9079], ["Ho", 0.2037, 0.9954, 0.6706], ["O", 0.6553, 0.3503, 0.6411], ["O", 0.2939, 0.8489, 0.6947], ["O", 0.2788, 0.0483, 0.8258], ["Ga", 0.1189, 0.7693, 0.8729], ["O", 0.9254, 0.0107, 0.8613], ["O", 0.6801, 0.908, 0.7514], ["O", 0.3171, 0.6511, 0.6427], ["O", 0.4803, 0.9063, 0.7977], ["O", 0.4591, 0.6517, 0.796], ["O", 0.4795, 0.2537, 0.8572], ["Ga", 0.9653, 0.4115, 0.7179], ["Ga", 0.5108, 0.3643, 0.778], ["Ga", 0.496, 0.8417, 0.7601], ["O", 0.4684, 0.4713, 0.6406], ["Ga", 0.6243, 0.679, 0.8147], ["Ga", 0.1115, 0.027, 0.8455], ["O", 0.4293, 0.486, 0.8545]]}, "structure_after_r2scan": {"lattice_angstrom": [[9.567, 5.524, 0.0], [-9.567, 5.524, 0.0], [0.0, 0.0, 46.526]], "sites_fractional": [["Ga", 0.9975, 0.4973, 0.6012], ["Ga", 0.1656, 0.8295, 0.6038], ["Ga", 0.002, 0.9969, 0.6067], ["Ga", 0.1703, 0.3352, 0.603], ["Ga", 0.333, 0.6682, 0.6024], ["Ga", 0.3326, 0.1658, 0.6016], ["Ga", 0.4991, 0.4982, 0.6019], ["Ga", 0.6697, 0.8334, 0.6054], ["Ga", 0.4992, 0.9996, 0.6036], ["Ga", 0.6643, 0.3319, 0.6017], ["Ga", 0.8352, 0.6673, 0.6054], ["Ga", 0.8324, 0.1638, 0.6007], ["N", 0.1651, 0.6641, 0.5891], ["N", 0.3318, 0.9971, 0.5894], ["N", 0.1639, 0.1656, 0.5902], ["N", 0.3336, 0.5017, 0.5889], ["N", 0.5027, 0.8323, 0.5899], ["N", 0.4992, 0.3325, 0.5881], ["N", 0.6684, 0.6669, 0.5909], ["N", 0.8364, 0.9972, 0.59], ["N", 0.6665, 0.1671, 0.5887], ["N", 0.8319, 0.5006, 0.5893], ["N", 0.0001, 0.8315, 0.5902], ["N", 0.0016, 0.3319, 0.589], ["Ga", 0.1668, 0.667, 0.5471], ["Ga", 0.3332, 0.9992, 0.5475], ["Ga", 0.1651, 0.1658, 0.5478], ["Ga", 0.3332, 0.5003, 0.5471], ["Ga", 0.5012, 0.8334, 0.5478], ["Ga", 0.4999, 0.3332, 0.5467], ["Ga", 0.6677, 0.6676, 0.5481], ["Ga", 0.8342, 0.9986, 0.5479], ["Ga", 0.6662, 0.1666, 0.547], ["Ga", 0.8329, 0.5009, 0.5473], ["Ga", 0.9999, 0.8333, 0.5482], ["Ga", 0.0006, 0.3332, 0.547], ["N", 0.0, 0.5, 0.5335], ["N", 0.1667, 0.8333, 0.5335], ["N", 0.0, 0.0, 0.5335], ["N", 0.1667, 0.3333, 0.5335], ["N", 0.3333, 0.6667, 0.5335], ["N", 0.3333, 0.1667, 0.5335], ["N", 0.5, 0.5, 0.5335], ["N", 0.6667, 0.8333, 0.5335], ["N", 0.5, 0.0, 0.5335], ["N", 0.6667, 0.3333, 0.5335], ["N", 0.8333, 0.6667, 0.5335], ["N", 0.8333, 0.1667, 0.5335], ["Ga", 0.0, 0.5, 0.4914], ["Ga", 0.1667, 0.8333, 0.4914], ["Ga", 0.0, 0.0, 0.4914], ["Ga", 0.1667, 0.3333, 0.4914], ["Ga", 0.3333, 0.6667, 0.4914], ["Ga", 0.3333, 0.1667, 0.4914], ["Ga", 0.5, 0.5, 0.4914], ["Ga", 0.6667, 0.8333, 0.4914], ["Ga", 0.5, 0.0, 0.4914], ["Ga", 0.6667, 0.3333, 0.4914], ["Ga", 0.8333, 0.6667, 0.4914], ["Ga", 0.8333, 0.1667, 0.4914], ["N", 0.1667, 0.6667, 0.4777], ["N", 0.3333, 1.0, 0.4777], ["N", 0.1667, 0.1667, 0.4777], ["N", 0.3333, 0.5, 0.4777], ["N", 0.5, 0.8333, 0.4777], ["N", 0.5, 0.3333, 0.4777], ["N", 0.6667, 0.6667, 0.4777], ["N", 0.8333, 1.0, 0.4777], ["N", 0.6667, 0.1667, 0.4777], ["N", 0.8333, 0.5, 0.4777], ["N", 0.0, 0.8333, 0.4777], ["N", 1.0, 0.3333, 0.4777], ["Ga", 0.1667, 0.6667, 0.4356], ["Ga", 0.3333, 1.0, 0.4356], ["Ga", 0.1667, 0.1667, 0.4356], ["Ga", 0.3333, 0.5, 0.4356], ["Ga", 0.5, 0.8333, 0.4356], ["Ga", 0.5, 0.3333, 0.4356], ["Ga", 0.6667, 0.6667, 0.4356], ["Ga", 0.8333, 1.0, 0.4356], ["Ga", 0.6667, 0.1667, 0.4356], ["Ga", 0.8333, 0.5, 0.4356], ["Ga", 0.0, 0.8333, 0.4356], ["Ga", 1.0, 0.3333, 0.4356], ["N", 0.0, 0.5, 0.4218], ["N", 0.1667, 0.8333, 0.4218], ["N", 0.0, 0.0, 0.4218], ["N", 0.1667, 0.3333, 0.4218], ["N", 0.3333, 0.6667, 0.4218], ["N", 0.3333, 0.1667, 0.4218], ["N", 0.5, 0.5, 0.4218], ["N", 0.6667, 0.8333, 0.4218], ["N", 0.5, 0.0, 0.4218], ["N", 0.6667, 0.3333, 0.4218], ["N", 0.8333, 0.6667, 0.4218], ["N", 0.8333, 0.1667, 0.4218], ["Ga", 0.0, 0.5, 0.3798], ["Ga", 0.1667, 0.8333, 0.3798], ["Ga", 0.0, 0.0, 0.3798], ["Ga", 0.1667, 0.3333, 0.3798], ["Ga", 0.3333, 0.6667, 0.3798], ["Ga", 0.3333, 0.1667, 0.3798], ["Ga", 0.5, 0.5, 0.3798], ["Ga", 0.6667, 0.8333, 0.3798], ["Ga", 0.5, 0.0, 0.3798], ["Ga", 0.6667, 0.3333, 0.3798], ["Ga", 0.8333, 0.6667, 0.3798], ["Ga", 0.8333, 0.1667, 0.3798], ["N", 0.1667, 0.6667, 0.366], ["N", 0.3333, 1.0, 0.366], ["N", 0.1667, 0.1667, 0.366], ["N", 0.3333, 0.5, 0.366], ["N", 0.5, 0.8333, 0.366], ["N", 0.5, 0.3333, 0.366], ["N", 0.6667, 0.6667, 0.366], ["N", 0.8333, 1.0, 0.366], ["N", 0.6667, 0.1667, 0.366], ["N", 0.8333, 0.5, 0.366], ["N", 0.0, 0.8333, 0.366], ["N", 1.0, 0.3333, 0.366], ["H", 0.3333, 1.0, 0.3441], ["H", 0.1667, 0.1667, 0.3441], ["H", 0.3333, 0.5, 0.3441], ["H", 0.5, 0.8333, 0.3441], ["H", 0.6667, 0.6667, 0.3441], ["H", 0.6667, 0.1667, 0.3441], ["H", 0.8333, 0.5, 0.3441], ["H", 0.0, 0.8333, 0.3441], ["H", 1.0, 0.3333, 0.3441], ["Ga", 0.0027, 0.5044, 0.9996], ["Ga", 0.1678, 0.8334, 0.9995], ["Ga", 0.9969, 0.9967, 0.9982], ["Ga", 0.1639, 0.3334, 0.0004], ["Ga", 0.3365, 0.6674, 0.0027], ["Ga", 0.3329, 0.1675, 0.9978], ["Ga", 0.5002, 0.4984, 0.0011], ["Ga", 0.6678, 0.8363, 0.0002], ["Ga", 0.499, 0.0045, 0.0011], ["Ga", 0.6672, 0.3332, 0.9998], ["Ga", 0.8349, 0.6676, 0.9975], ["Ga", 0.8314, 0.1699, 0.0004], ["N", 0.1692, 0.6684, 0.0142], ["N", 0.3314, 0.0023, 0.0136], ["N", 0.1647, 0.1655, 0.012], ["N", 0.3326, 0.4975, 0.0146], ["N", 0.5017, 0.8375, 0.0145], ["N", 0.4996, 0.3317, 0.0138], ["N", 0.6674, 0.668, 0.0128], ["N", 0.8349, 0.0038, 0.0134], ["N", 0.6666, 0.1682, 0.0144], ["N", 0.8339, 0.501, 0.0129], ["N", 0.0005, 0.8335, 0.0131], ["N", 0.9989, 0.3352, 0.0137], ["Ga", 0.1666, 0.6671, 0.0559], ["Ga", 0.3327, 0.0005, 0.0554], ["Ga", 0.1664, 0.1659, 0.0548], ["Ga", 0.3332, 0.4992, 0.0562], ["Ga", 0.5008, 0.8345, 0.0561], ["Ga", 0.4997, 0.3323, 0.0555], ["Ga", 0.6675, 0.667, 0.0552], ["Ga", 0.8341, 0.0008, 0.0554], ["Ga", 0.6668, 0.1671, 0.056], ["Ga", 0.8333, 0.5005, 0.0551], ["Ga", 0.9999, 0.8333, 0.055], ["Ga", 0.9998, 0.3338, 0.0557], ["N", 0.0, 0.5, 0.0696], ["N", 0.1667, 0.8333, 0.0696], ["N", 0.0, 0.0, 0.0696], ["N", 0.1667, 0.3333, 0.0696], ["N", 0.3333, 0.6667, 0.0696], ["N", 0.3333, 0.1667, 0.0696], ["N", 0.5, 0.5, 0.0696], ["N", 0.6667, 0.8333, 0.0696], ["N", 0.5, 0.0, 0.0696], ["N", 0.6667, 0.3333, 0.0696], ["N", 0.8333, 0.6667, 0.0696], ["N", 0.8333, 0.1667, 0.0696], ["Ga", 0.0, 0.5, 0.1116], ["Ga", 0.1667, 0.8333, 0.1116], ["Ga", 0.0, 0.0, 0.1116], ["Ga", 0.1667, 0.3333, 0.1116], ["Ga", 0.3333, 0.6667, 0.1116], ["Ga", 0.3333, 0.1667, 0.1116], ["Ga", 0.5, 0.5, 0.1116], ["Ga", 0.6667, 0.8333, 0.1116], ["Ga", 0.5, 0.0, 0.1116], ["Ga", 0.6667, 0.3333, 0.1116], ["Ga", 0.8333, 0.6667, 0.1116], ["Ga", 0.8333, 0.1667, 0.1116], ["N", 0.1667, 0.6667, 0.1254], ["N", 0.3333, 1.0, 0.1254], ["N", 0.1667, 0.1667, 0.1254], ["N", 0.3333, 0.5, 0.1254], ["N", 0.5, 0.8333, 0.1254], ["N", 0.5, 0.3333, 0.1254], ["N", 0.6667, 0.6667, 0.1254], ["N", 0.8333, 1.0, 0.1254], ["N", 0.6667, 0.1667, 0.1254], ["N", 0.8333, 0.5, 0.1254], ["N", 0.0, 0.8333, 0.1254], ["N", 1.0, 0.3333, 0.1254], ["Ga", 0.1667, 0.6667, 0.1675], ["Ga", 0.3333, 1.0, 0.1675], ["Ga", 0.1667, 0.1667, 0.1675], ["Ga", 0.3333, 0.5, 0.1675], ["Ga", 0.5, 0.8333, 0.1675], ["Ga", 0.5, 0.3333, 0.1675], ["Ga", 0.6667, 0.6667, 0.1675], ["Ga", 0.8333, 1.0, 0.1675], ["Ga", 0.6667, 0.1667, 0.1675], ["Ga", 0.8333, 0.5, 0.1675], ["Ga", 0.0, 0.8333, 0.1675], ["Ga", 1.0, 0.3333, 0.1675], ["N", 0.0, 0.5, 0.1812], ["N", 0.1667, 0.8333, 0.1812], ["N", 0.0, 0.0, 0.1812], ["N", 0.1667, 0.3333, 0.1812], ["N", 0.3333, 0.6667, 0.1812], ["N", 0.3333, 0.1667, 0.1812], ["N", 0.5, 0.5, 0.1812], ["N", 0.6667, 0.8333, 0.1812], ["N", 0.5, 0.0, 0.1812], ["N", 0.6667, 0.3333, 0.1812], ["N", 0.8333, 0.6667, 0.1812], ["N", 0.8333, 0.1667, 0.1812], ["Ga", 0.0, 0.5, 0.2233], ["Ga", 0.1667, 0.8333, 0.2233], ["Ga", 0.0, 0.0, 0.2233], ["Ga", 0.1667, 0.3333, 0.2233], ["Ga", 0.3333, 0.6667, 0.2233], ["Ga", 0.3333, 0.1667, 0.2233], ["Ga", 0.5, 0.5, 0.2233], ["Ga", 0.6667, 0.8333, 0.2233], ["Ga", 0.5, 0.0, 0.2233], ["Ga", 0.6667, 0.3333, 0.2233], ["Ga", 0.8333, 0.6667, 0.2233], ["Ga", 0.8333, 0.1667, 0.2233], ["N", 0.1667, 0.6667, 0.237], ["N", 0.3333, 1.0, 0.237], ["N", 0.1667, 0.1667, 0.237], ["N", 0.3333, 0.5, 0.237], ["N", 0.5, 0.8333, 0.237], ["N", 0.5, 0.3333, 0.237], ["N", 0.6667, 0.6667, 0.237], ["N", 0.8333, 1.0, 0.237], ["N", 0.6667, 0.1667, 0.237], ["N", 0.8333, 0.5, 0.237], ["N", 0.0, 0.8333, 0.237], ["N", 1.0, 0.3333, 0.237], ["H", 0.3333, 1.0, 0.259], ["H", 0.1667, 0.1667, 0.259], ["H", 0.3333, 0.5, 0.259], ["H", 0.5, 0.8333, 0.259], ["H", 0.6667, 0.6667, 0.259], ["H", 0.6667, 0.1667, 0.259], ["H", 0.8333, 0.5, 0.259], ["H", 0.0, 0.8333, 0.259], ["H", 1.0, 0.3333, 0.259], ["O", 0.3031, 0.1325, 0.7494], ["O", 0.8758, 0.0275, 0.7004], ["O", 0.5063, 0.1701, 0.9132], ["O", 0.1732, 0.8265, 0.9601], ["Ga", 0.9206, 0.4221, 0.882], ["Ga", 0.071, 0.5794, 0.8202], ["Ga", 0.1377, 0.6676, 0.9354], ["O", 0.8079, 0.1022, 0.8014], ["Ho", 0.9807, 0.8068, 0.8018], ["Ga", 0.489, 0.3186, 0.6585], ["Ga", 0.4662, 0.017, 0.7033], ["O", 0.7261, 0.6524, 0.7117], ["Ga", 0.1114, 0.0095, 0.7378], ["Ga", 0.0244, 0.0754, 0.8976], ["Ga", 0.7824, 0.5271, 0.7248], ["O", 0.1903, 0.243, 0.849], ["O", 0.3134, 0.9263, 0.8771], ["Ga", 0.6477, 0.0099, 0.8222], ["O", 0.06, 0.7605, 0.9116], ["O", 0.4925, 0.393, 0.6936], ["Ga", 0.3351, 0.4988, 0.947], ["O", 0.8379, 0.658, 0.6459], ["O", 0.5182, 0.0021, 0.642], ["Ga", 0.8262, 0.4939, 0.6581], ["Ga", 0.3676, 0.743, 0.8155], ["Ga", 0.6732, 0.0074, 0.6564], ["Ho", 0.4942, 0.8663, 0.8813], ["O", 0.6252, 0.515, 0.8064], ["O", 0.3728, 0.6679, 0.9635], ["O", 0.6449, 0.3095, 0.9604], ["Ho", 0.1588, 0.7402, 0.732], ["O", 0.5655, 0.0543, 0.8514], ["O", 0.1763, 0.0586, 0.8952], ["Ga", 0.2263, 0.7168, 0.667], ["O", 0.3409, 0.7935, 0.9198], ["O", 0.0515, 0.8837, 0.7061], ["Ho", 0.2174, 0.4881, 0.8697], ["O", 0.9628, 0.1713, 0.9187], ["O", 0.9937, 0.0759, 0.7511], ["O", 0.9634, 0.9712, 0.9587], ["Ga", 0.9909, 0.322, 0.6557], ["Ga", 0.8144, 0.0057, 0.9382], ["O", 0.3422, 0.5033, 0.9083], ["O", 0.5397, 0.219, 0.7875], ["Ga", 0.41, 0.0796, 0.8533], ["Ga", 0.8537, 0.983, 0.7796], ["O", 0.7537, 0.6947, 0.8455], ["Ga", 0.0038, 0.3411, 0.9398], ["O", 0.6485, 0.8588, 0.8395], ["O", 0.6477, 0.9976, 0.9183], ["O", 0.8692, 0.8893, 0.909], ["O", 0.3392, 0.1738, 0.6408], ["O", 0.9878, 0.3328, 0.8594], ["Ga", 0.7549, 0.054, 0.7226], ["O", 0.7897, 0.2238, 0.7386], ["O", 0.2088, 0.7507, 0.8053], ["O", 0.1411, 0.4611, 0.8102], ["O", 0.9671, 0.468, 0.6411], ["O", 0.64, 0.3853, 0.7461], ["Ga", 0.372, 0.2567, 0.7193], ["Ga", 0.6228, 0.3246, 0.888], ["Ga", 0.4976, 0.8493, 0.9457], ["O", 0.6654, 0.8628, 0.9609], ["Ho", 0.3396, 0.0175, 0.7841], ["O", 0.6226, 0.0102, 0.6941], ["O", 0.1148, 0.5958, 0.695], ["O", 0.0291, 0.5113, 0.9603], ["O", 0.418, 0.1449, 0.6929], ["O", 0.3405, 0.1692, 0.9577], ["O", 0.8363, 0.1643, 0.6409], ["O", 0.7846, 0.7971, 0.789], ["O", 0.9117, 0.5816, 0.8098], ["Ga", 0.6407, 0.2199, 0.7557], ["O", 0.4122, 0.5977, 0.6939], ["O", 0.0182, 0.9754, 0.6458], ["Ga", 0.5023, 0.3271, 0.9428], ["O", 0.4904, 0.021, 0.744], ["O", 0.7725, 0.4386, 0.8632], ["O", 0.8171, 0.439, 0.6948], ["O", 0.1207, 0.878, 0.7638], ["O", 0.1853, 0.1775, 0.7054], ["Ga", 0.9376, 0.8096, 0.9364], ["Ho", 0.2937, 0.9955, 0.9254], ["Ga", 0.3453, 0.5147, 0.6596], ["O", 0.3294, 0.7114, 0.7517], ["Ga", 0.7745, 0.8418, 0.8696], ["O", 0.9742, 0.2957, 0.6934], ["O", 0.9521, 0.5603, 0.7414], ["O", 0.1748, 0.8193, 0.6433], ["Ga", 0.0453, 0.21, 0.7185], ["O", 0.0455, 0.8493, 0.8471], ["O", 0.4361, 0.4454, 0.745], ["Ga", 0.3779, 0.334, 0.8365], ["O", 0.5003, 0.0076, 0.9612], ["O", 0.6051, 0.7434, 0.8914], ["O", 0.072, 0.6032, 0.8609], ["Ho", 0.8562, 0.8431, 0.6777], ["O", 0.5702, 0.4385, 0.9086], ["O", 0.0211, 0.0305, 0.8072], ["Ga", 0.5132, 0.5519, 0.8906], ["O", 0.1687, 0.3634, 0.6436], ["Ga", 0.6589, 0.1693, 0.936], ["Ga", 0.759, 0.534, 0.8331], ["Ho", 0.0111, 0.2277, 0.8243], ["O", 0.698, 0.8588, 0.6456], ["O", 0.4718, 0.4652, 0.9615], ["O", 0.0771, 0.4852, 0.9097], ["Ho", 0.2843, 0.4886, 0.7702], ["O", 0.1637, 0.3584, 0.9602], ["O", 0.3489, 0.701, 0.8532], ["O", 0.1016, 0.3789, 0.7406], ["O", 0.3527, 0.3487, 0.7973], ["O", 0.8388, 0.6619, 0.9586], ["Ga", 0.5311, 0.5566, 0.7122], ["O", 0.8295, 0.189, 0.9597], ["O", 0.7742, 0.3102, 0.9075], ["Ho", 0.2047, 0.0009, 0.6706], ["O", 0.6565, 0.3537, 0.6418], ["O", 0.2982, 0.8632, 0.6946], ["O", 0.284, 0.0635, 0.8253], ["Ga", 0.1237, 0.7862, 0.8729], ["O", 0.9342, 0.0262, 0.8613], ["O", 0.686, 0.9237, 0.7523], ["O", 0.3194, 0.6553, 0.6428], ["O", 0.4878, 0.9256, 0.7979], ["O", 0.4668, 0.671, 0.7958], ["O", 0.4848, 0.2691, 0.8571], ["Ga", 0.9798, 0.4318, 0.7179], ["Ga", 0.518, 0.3819, 0.7781], ["Ga", 0.5017, 0.8576, 0.7606], ["O", 0.4679, 0.4717, 0.641], ["Ga", 0.6313, 0.696, 0.8148], ["Ga", 0.1134, 0.0427, 0.8439], ["O", 0.4319, 0.501, 0.8546]]}, "definitions": "The barrier for holes is the channel's valence edge less the insulator's, and that for electrons is the insulator's conduction edge less the channel's. By our own rule, the glass's valence edge passes over one filled level for every 20 anions, which in oxides usually puts it 0.2 to 0.7 eV under the highest, and with nitrogen can put it further. Its conduction edge passes over up to as many empty levels that are spread over fewer than ten atoms.", "run_times": ["r²SCAN and HSE06 on the channel's crystal in our DFT code (4 atoms): 11 s on 16 vCPUs (Intel Xeon).", "melt, quench and vibrations of the glass with PET-MAD, 6 runs (115 atoms): 1,730 to 2,681 s each on 4 vCPUs (AMD EPYC).", "r²SCAN relaxation of the glass in our DFT code, 6 runs (115 atoms): 119 to 554 s each on 16 vCPUs (AMD EPYC, Intel Xeon).", "levels of the glass in our DFT code, once with HSE06 and twice with dielectric-dependent PBE0, 6 runs (115 atoms): 559 to 758 s each on 16 vCPUs (Intel Xeon).", "melt and quench of the insulator on the channel with PET-MAD, 10 runs (302 atoms): 1,164 to 4,135 s each on 16 vCPUs (AMD EPYC).", "r²SCAN relaxation of the stack in our DFT code, 10 runs (392 atoms): 385 to 865 s each on 16 vCPUs (AMD EPYC, Intel Xeon)."]}